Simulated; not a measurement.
{"formula": "KBa2Bi2O7", "space_group": "I4mm", "property": "Bader charges", "method": {"name": "r²SCAN, with Bader's analysis of the density", "program": "our DFT code", "known_error": "In our tests on over 100 crystals, our DFT code's and VASP's mean charges of an element differed by 0.01 e in the median, and by about 0.3 e at most, in perchlorates, where our DFT code's match a calculation with all the electrons."}, "notes": ["Sites are numbered by element in the order of the structure's list, and are given only where an element's atoms differ by 0.05 e or more.", "A Bader charge is not an oxidation state: in a salt it's usually smaller, and in an alloy it also counts how the atoms share the space.", "Our own script averages the atoms' charges, and gives any maximum of the density on a bond between two like atoms of a non-metal or metalloid to those atoms.", "Electrons between the atoms, as in an electride, count as an atom's unless the density has a maximum there.", "The values leave out spin–orbit coupling."], "caution": "The crystal's structure or ground state is in some doubt; see the notes after the results.", "values": {"mean_charges_e": {"K": 0.84, "Ba": 1.6, "Bi": 2.38, "O": -1.26}, "charges_of_unlike_sites_e": {"Bi1": 2.35, "Bi2": 2.41, "O1": -1.27, "O2": -1.21, "O3": -1.28, "O4": -1.24, "O5": -1.28}, "mean_basin_volumes_Å3": {"K": 19.4, "Ba": 24.4, "Bi": 13.3, "O": 15.4}}, "structure": {"cell": {"a": 4.296, "c": 21.992}, "sites": [["K", "2a", 0, 0, 0], ["Ba", "2a", 0, 0, 0.1821], ["Ba", "2a", 0, 0, 0.3767], ["Bi", "2a", 0, 0, 0.5836], ["Bi", "2a", 0, 0, 0.7843], ["O", "2a", 0, 0, 0.49], ["O", "2a", 0, 0, 0.6875], ["O", "2a", 0, 0, 0.879], ["O", "4b", 0, 0.5, 0.0957], ["O", "4b", 0, 0.5, 0.2834]], "relaxed_in": "r²SCAN", "starting_structure": "a calculated one from the Materials Project"}, "ground_state": {"method": "r²SCAN", "program": "our DFT code", "energy_above_hull_meV_per_atom": 1, "magnetic_order": "none"}, "notes_on_the_results": {"notes": ["The remaining notes are on the crystal's structure and ground state.", "By the formula's charges, its Bi has a partly filled s shell, so in the real crystal those ions may split into two valences and open a gap. In our tests BaBiO₃, SrBiO₃ and BiO₂ were metals with one Bi site, but had gaps in lower forms with two."]}, "run_times": {"this_property": ["Our DFT code, r²SCAN single point with Bader charges (12 atoms, 512 k-points): 51 s on 4 vCPUs (Intel Xeon)."]}}